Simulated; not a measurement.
{"formula": "RuZn3", "space_group": "I4/mmm", "property": "optical response and colour of a metal", "method": {"name": "r²SCAN", "program": "dft", "known_error": "In our tests on 21 metals, its reflectance near 633 nm missed the measured one by 4 percentage points in the median, but by 19 to 28 in copper, TiN and AuAl₂, and in an earlier test by 38 in VN."}, "notes": ["The spectrum is that of independent particles, without local fields or spin–orbit coupling. The free electrons' damping isn't calculated, but taken as 0.1 eV. The transitions between bands are smeared by 0.1 eV, and their lifetimes, which would smooth peaks and dips, are left out.", "A reflectance is a flat surface's at normal incidence, and the colour is that of its mirror reflection in daylight. They and ε are means over polarisations. The film is free-standing and has that mean ε, and the sunlight is AM1.5G. The sphere is far smaller than the wavelength, and a value for a range is a mean over photon energy. The dip is the lowest clear local minimum from 390 to 750 nm, and its place is only rough.", "These are the figures of the magnetic order that is given, and can change much with that order. The plasma energy and colour can be far off if the moments are false.", "The lowest plasmon is taken as the first energy at which ε₁ rises through zero with an ε₂ under 2, or under 5 if that zero is sharp. The strongest peak of energy loss can lie far higher. Over 8 eV ε₁ often grazes zero, so the plasmon can be many eV wide, and another zero could have counted. Its energy hasn't been tested against measurement.", "The remaining notes are on the crystal's structure and ground state.", "A crystal with this formula and space group has been made, but this one began from another, predicted structure, and needn't have the same arrangement of atoms.", "r²SCAN can give a metal moments that are too large, or that the real one lacks, and can choose the wrong order."], "caution": "The crystal's structure or ground state is in some doubt; see the notes after the results.", "structure": {"cell": {"a": 3.66, "c": 8.089}, "sites": [["Ru", "2a", 0, 0, 0], ["Zn", "2b", 0, 0, 0.5], ["Zn", "4d", 0, 0.5, 0.25]], "relaxed_in": "r²SCAN", "starting_structure": "a calculated one from the Alexandria database"}, "values": {"unscreened_plasma_energy_of_free_electrons_eV": 4.83, "least_unscreened_plasma_energy_over_polarisations_eV": 4.38, "polarisation_of_plasmon_and_onset": "along c", "lowest_plasmon_eV": 15.55, "interband_onset_eV": null, "reflectance_percent": {"450 nm": 41, "550 nm": 46, "633 nm": 48, "650 nm": 49}, "permittivity_at_633_nm": {"ε1": 2.1, "ε2": 17}, "dip_in_reflectance": {"wavelength_nm": 460, "reflectance_percent": 41}, "interband_ε2": {"0.5 eV": 16, "0.75 eV": 17, "1 eV": 17, "1.25 eV": 19, "1.5 eV": 19, "2 eV": 16, "3 eV": 15, "5 eV": 8.9}, "colour_CIELAB": {"L*": 73, "a*": 1, "b*": 4, "C*": 4}, "sunlight_absorbed_by_an_opaque_piece_percent": 49, "daylight_through_a_10_nm_film_percent": 30, "width_of_hyperbolic_range_eV": 0.0, "absorption_of_a_small_sphere_in_water_um2_per_um3": {"400 to 700 nm": 13, "700 to 1350 nm": 6.4}, "mean_interband_ε2_from_800_to_2500_nm": 18}, "ground_state": {"method": "r²SCAN", "program": "dft", "energy_above_hull_meV_per_atom": 61, "magnetic_order": "ferromagnetic"}, "notes_on_the_results": {"notes": ["The free electrons' plasma energy is 4.83 eV (4.4 across c and 5.6 along c). The plasmon is given for light polarised along c, where the crystal conducts best. That polarisation's ε₁ first rises through zero at 1.01 eV, but with an ε₂ of 24 that is too damped to count as a plasmon. The lowest zero that is sharp, or has little loss, is the plasmon at 15.55 eV.", "Up to 8 eV, the mean ε₂ of the transitions between bands has local peaks of 19 at 1.6 eV and 17 at 4.2 eV. For light polarised along c, the ε₂ of the transitions between bands is already over 1 at 0.3 eV, the lowest energy that is looked at, so no onset is given. A clear window, in which it stays under 1 just above the plasmon, is looked for only where the plasmon lies under 5 eV.", "At 633 nm, by axis, ε is 3.7 + 14i across c and −0.91 + 22i along c. Depending on the polarisation, it reflects 45% across c and 56% along c, a contrast of 12 points by the unrounded values.", "The absorption of a small sphere of it in water has no strong, clear peak between 0.5 and 5 eV, but rises to 55 μm² per μm³ by 5 eV. The sphere's plasmon needs ε₁ near −3.5 and a small ε₂.", "From 4.20 eV to 5.62 eV, ε₁ is negative for one polarisation and positive for another, and that is the widest of several such stretches. But to count as hyperbolic it has to be larger in size than ε₂ in both, and no such range is 0.05 eV wide. Within that stretch it comes nearest at 5.26 eV, where ε is −2.2 + 7.8i across c and 2.8 + 9.9i along c.", "The remaining notes are on the crystal's structure and ground state.", "The crystal lies 61 meV per atom above another structure of this formula, a measured one (COD 7007706) in space group I4/mmm too but with its atoms arranged differently.", "The ground state leaves out spin–orbit coupling, which is strong on Ru, and can change or remove the moments, and with them the order and any gap."]}, "run_times": {"this_property": ["r²SCAN single point with independent-particle optics (4 atoms, 3,888 k-points, 972-point k-mesh for the optics, 50 bands, k·p interpolation between the k-points, spin-polarised): 37 s on 4 vCPUs (AMD EPYC)."]}}